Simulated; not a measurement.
{"formula": "Zn2SnSiP4", "space_group": "I-4", "property": "point defect", "of": {"defect": "Si on Sn's site"}, "method": {"name": "HSE06 supercell at one k-point, with the atoms held where r²SCAN left them after a search in PBEsol, and corrected for its size", "program": "VASP 6.6.1, with our DFT code for the band gap and the permittivities, and pydefect 0.10.1 for the correction", "known_error": "This sort of defect wasn't checked systematically, but donors' levels deeper than 0.1 eV were 0.3 eV from measured ones on average, and anion vacancies' 0.5 eV."}, "notes": ["An electron that might trap itself beside it wasn't sought. Only the nearest neighbours are listed, so longer bonds may be left out.", "The remaining notes are on the crystal's structure and ground state.", "The gap in r²SCAN is typically 20 to 30% too narrow, by our tests."], "values": {"host_band_gap_eV": 1.95, "stable_charges": [0], "transition_levels": []}, "structure": {"cell": {"a": 5.512, "c": 10.9}, "sites": [["Zn", "2a", 0, 0, 0], ["Zn", "2c", 0, 0.5, 0.25], ["Sn", "2b", 0, 0, 0.5], ["Si", "2d", 0, 0.5, 0.75], ["P", "8g", 0.2284, 0.2482, 0.8667]], "relaxed_in": "r²SCAN", "starting_structure": "a calculated one from the Open Quantum Materials Database"}, "ground_state": {"method": "r²SCAN", "program": "our DFT code", "energy_above_hull_meV_per_atom": 9, "magnetic_order": "none"}, "notes_on_the_results": {"notes": ["Charges from +2 to −2 were calculated, in a supercell of 48 atoms whose images lie 10.3 Å apart. There, at one mean-value k-point, away from Γ, VASP relaxed 19 defect structures with PBEsol, and then, with r²SCAN, the best at each charge that the defect held. A relaxation stops, often at its first step in the second functional, once it is predicted to gain under 4 meV more in the first or 8 meV in the second, and that gain is counted. One that runs out of steps may have up to 50 meV left. The size correction (after Kumagai and Oba) uses a static permittivity of 12.1.", "VASP then ran HSE06 on one of the defect's structures and on the perfect cell, with the atoms held. Those are the states that were stable in r²SCAN or might become so, and the hybrid hasn't tested any other charge. The valence-band top is the perfect cell's highest level, moved by r²SCAN's step from its k-point to the true top, and the gap of 1.9 eV is HSE06's by our DFT code. These values leave out spin–orbit coupling, which narrows the ground state's gap by 0.02 eV.", "The defect is neutral at every Fermi level, with no level found in the gap. No positive state was found to be stable in the gap. No negative state was found to be stable in the gap.", "Counting from the valence-band top, the study from r²SCAN's energies, in the same gap, has no level in the gap.", "At a charge of 0, it has 4 P at 2.29 Å, where Sn had 4 P at 2.51 Å."]}, "run_times": {"this_property": ["Our DFT code, r²SCAN single point (8 atoms, 4×4×4 k-mesh): 6 s on 4 vCPUs (Intel Xeon 6975P-C).", "Our DFT code, HSE06 single point with band energies (8 atoms, 5×5×5 k-mesh, bands at 6 k-points): 51 s on 16 vCPUs (AMD EPYC).", "Our DFT code, r²SCAN single point with band energies (8 atoms, 128 k-points, bands at 4 k-points): 5 s on 4 vCPUs (Intel Xeon 6975P-C).", "Our DFT code, r²SCAN DFPT Γ-point phonons, permittivity and Born charges with their ground state (8 atoms, 5×5×5 k-mesh, further k-points of its own for the field's response): 18 s on 16 vCPUs (AMD EPYC).", "pydefect, finite-size charge corrections, 16 runs: 2 s each on 4 vCPUs, summing to 32 s.", "Its runs, timed or not, include those on the perfect crystal, and the semilocal search for the defect's structures."]}}